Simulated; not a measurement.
{"property": "capture of carriers at a defect's level", "host": "α-quartz SiO₂", "formula": "SiO2", "space_group": "P3_221", "defect": "C on a site of O next to P on a site of Si", "symbol": "C_O–P_Si", "level": "(+3/+2)", "series": ["Capture at the levels of C_O–P_Si in α-quartz SiO₂", "Capture at the (+3/+2) level of C_O in α-quartz SiO₂, alone and with a neighbouring defect", "Capture at the (+3/+2) level of P_Si in α-quartz SiO₂, alone and with a neighbouring defect"], "method": "Every value is calculated by DFT, and not measured, in our plane-wave PAW DFT code. Each is under its method's name: the screened hybrid HSE06; DD-r²SCAN, which is r²SCAN with a share of 1/ε∞ = 0.417 of unscreened exact exchange; the middle-range hybrid HISS; or plain r²SCAN, whose gap is too narrow. The cell has 144 sites, on r²SCAN's lattice, with one mean-value k-point and smooth cutoffs centred on 510 eV (HSE06 and HISS) and 540 eV (DD-r²SCAN and r²SCAN). Each charge's start came from a search of many sites, shapes and spins in r²SCAN and HSE06, on an earlier build. HSE06 relaxed those starts. To find two states that a downhill path joins, one charge's structure is then given the other charge and relaxed. Each method relaxed both states at those spins, and followed each along the line through the minima, with closed shells kept unpolarised. Lower electronic states were searched for at both minima's structures, and not at the other points. The points take a looser SCF tolerance than the default, which moved a test's energy by under 0.2 meV. Where the carrier leaves its orbital on the defect, the difference of the two curves is extended as a straight line. Levels have Kumagai and Oba's correction (Phys. Rev. B 89, 195205), and count from that method's own band edges. The ions beyond the cell are added, as a second vibration that a point charge displaces, to the relaxation energies, Huang–Rhys factors, light, barriers and cross-sections. Cross-sections follow Alkauskas, Yan and Van de Walle (Phys. Rev. B 90, 075202), on each method's anharmonic curves. All take HSE06's electron–phonon coupling with the bands within 26 meV of the edge, uncorrected for the cell's charge, and a point charge's Sommerfeld factor at HSE06's harmonic mean mass. That analysis is by our own code. There is no spin–orbit coupling, dispersion term, vibrational entropy or narrowing of the gap by vibrations.", "lab_check": {"result": "This kind missed most of the marks that were set before it was compared with measurements. Only its levels passed. The figures are HSE06's, mostly for Si, Ge and GaN, and no gate oxide or silicon nitride was checked.", "levels": "Passed in HSE06 and DD-r²SCAN, and missed in the other two. 55 of 57 were found, and missed by 0.13 eV on average (10% of the gap), and by up to 0.67. DD-r²SCAN's missed by 0.13, HISS's by 0.18 and r²SCAN's by 0.28. Differences within a host missed by 0.14 eV, which is 90% of their mean size, though those over 0.2 eV had the right sign in 93% of pairs. The only three in oxides (Ga₂O₃ and ZnO) were all about 0.4 eV too shallow (34 to 71% of their depth). HSE06's gaps of GaN and AlN are 8% too narrow, and the other hybrids' 5 to 16% too wide. Oxides' gaps may be further off.", "relaxation_energies": "Missed. 20 were too large by 0.17 eV on average (53% of the measured mean), as an offset and not a factor, and the other hybrids' were larger still. In GaN about 0.07 eV of that comes from how the measured ones are defined. Changes within a host were good to 28%, and those over 0.1 eV had the right sign in 96% of pairs. Ten phonon energies were 37% too low, largely as they leave out the ions beyond the cell.", "light": "Missed. All 16 energies were too low, by 0.45 eV on average (17%; DD-r²SCAN's missed by 12% and HISS's by 11%) and by up to 1.3 in ZnO, though changes over 0.2 eV within a host all had the right sign. Ten widths in GaN were within 11% on average, but their order was unreliable.", "cross_sections": "Missed badly. 30 of 44 got a value. The 16 that release under three times their relaxation energy were off by a median factor of 10, and by up to 10⁵. The other 14 were off by a median factor of about 6,000, and by up to 10¹⁰ or more, nearly all too low, as were all 7 at attractive centres.", "barriers": "Missed. The cross-sections' own had a value for only 11, which missed by 0.02 eV on average, or as much as their size. Of the 16 classical barriers on the curves, 8 were under 0.1 eV, and the rest were 0.12 to 2.3 eV. So a high barrier or a small cross-section here doesn't show that the real capture is slow."}, "known_error": "A random sample, of 69 levels of 25 defects, was repeated in HSE06 in a cell about twice as large, at one k-point. In gaps over 2 eV the levels moved by 0.3% of the gap on average, the relaxation energies by 1.5% of their mean and the barriers by 5% of theirs. In narrower gaps those were 1.3%, 7% and 27%, the last mostly in a few cases. Cross-sections typically moved under twofold, but at worst by over 10⁵ (in Ge). By the later, fuller set of those repeats, about one in nine distances between the minima, and one in seven Huang–Rhys factors, moved by 10% or more. Searching 26 crossings in all coordinates changed their barriers by about 20% of their mean, and lowered 5 by over 0.1 eV. In a small cell, VASP's HSE06 repeated 172 sums of the two relaxation energies to 0.3% of their mean in the wider gaps, and to 0.5% in the narrower. In one more it ended in another electronic state, and was 55% higher. A barrier that rests on an extended curve is rough. Searching 61 defects again, with three times the random moves, found a lower state at 7 of their 183 stable charges (4%).", "definitions": "Q is the mass-weighted distance along the straight line from the higher charge's minimum (x = 0) to the lower's (x = 1). A charge's relaxation energy is its energy at the other's structure above its own minimum. Its phonon energy is from the cell's curvature along Q about that minimum, and its Huang–Rhys factor counts the phonons in its relaxation. A barrier on the curves is the least classical energy at which the two states meet, with the carrier at its band's edge. Tunnelling or a crossing off the line can make a real activation energy far lower, and a repulsive centre's field adds to it. Marcus's is (released − λ)²/4λ, for the mean relaxation energy λ, where the two are within twofold. A capture is inverted if it releases more than the final charge's relaxation energy. Light's energies are vertical ones, between the level and that band's edge. They're given where they lie in the gap and both charges keep the carrier on the defect, and don't show that it glows. A width is at half height, for a Gaussian. It takes one vibration along the line for all those in the cell, and so is narrower than they would give wherever soft and stiff ones both take part. A cross-section is for direct capture by many phonons alone, into one final structure, and is the coefficient over √(3kT/m), with the density-of-states mass. It leaves out capture through excited or hydrogen-like states, other vibrations, Auger capture and light, so a real one can be far larger. The carrier is taken to be in its band, though many oxides trap holes by themselves. A host's atom between the sites, with an empty site beside it, has sometimes just swung aside by about 1 Å, with its bonds whole. A small v is a vacancy.", "notes_with_values_in_HSE06_unless_they_name_another_method": ["Some of these results are doubtful; see the notes after them."], "band_gap_eV": {"HSE06": 7.82, "DD-r²SCAN": 10.58, "HISS": 8.97, "r²SCAN": 6.61}, "level_above_valence_band_eV": {"HSE06": 1.4, "DD-r²SCAN": 2.97, "HISS": 1.95, "r²SCAN": 0.47}, "distance_between_the_minima_u½Å": {"HSE06": 9.09, "DD-r²SCAN": 10.11, "HISS": 9.48, "r²SCAN": 9.01}, "longest_move_of_an_atom_Å": {"HSE06": 0.81, "DD-r²SCAN": 0.87, "HISS": 0.83, "r²SCAN": 0.81}, "part_of_each_relaxation_energy_from_ions_beyond_the_cell_eV": 0.33, "states": [{"charge": 3, "net_spin_μB": 0, "structure_in_HSE06": "One O lies between the sites, with 1 C at 1.21 Å, 2 Si at 2.57 to 3.08 Å, 1 P at 2.58 Å and 7 O at 2.90 to 3.15 Å. One Si lies between the sites, with 3 O at 1.57 to 1.78 Å and 1 C at 1.91 Å. One C lies 0.39 Å from a 2-fold site of O, with 1 O at 1.21 Å, 1 P at 1.85 Å and 1 Si at 1.91 Å. One P lies on a 4-fold site of Si, with 3 O at 1.51 to 1.52 Å and 1 C at 1.85 Å. A 2-fold site of O is empty, 1.16 Å from the O, 3.07 Å from the Si and 2.25 Å from the C. A 4-fold site of Si is empty, 1.33 Å from the O, 1.45 Å from the Si and 1.41 Å from the C. The two empty sites are 1.62 Å apart.", "relaxation_energy_eV": {"HSE06": 1.83, "DD-r²SCAN": 2.14, "HISS": 1.98, "r²SCAN": 1.62}, "phonon_energy_meV": {"HSE06": 17, "DD-r²SCAN": 17, "HISS": 17, "r²SCAN": 17}, "Huang_Rhys_factor": {"HSE06": 91.0, "DD-r²SCAN": 110.0, "HISS": 99.0, "r²SCAN": 79.0}}, {"charge": 2, "net_spin_μB": 1, "structure_in_HSE06": "One Si lies between the sites, with 3 O at 1.57 to 1.87 Å and 1 C at 1.88 Å. One C lies 0.84 Å from a 2-fold site of O, with 1 O at 1.35 Å, 1 P at 1.79 Å and 1 Si at 1.88 Å. One P lies 0.31 Å from a 4-fold site of Si, with 3 O at 1.52 to 1.53 Å and 1 C at 1.79 Å. A 4-fold site of Si is empty, 1.27 Å from the Si, 1.12 Å from the C and 2.86 Å from the P.", "relaxation_energy_eV": {"HSE06": 2.81, "DD-r²SCAN": 2.94, "HISS": 2.98, "r²SCAN": 2.76}, "phonon_energy_meV": {"HSE06": 49, "DD-r²SCAN": 49, "HISS": 49, "r²SCAN": 49}, "Huang_Rhys_factor": {"HSE06": 53.0, "DD-r²SCAN": 56.0, "HISS": 56.0, "r²SCAN": 52.0}}], "electron_capture": {"reaction": "C_O–P_Si(+3) + e⁻ → C_O–P_Si(+2)", "centre": "attractive", "energy_released_eV": {"HSE06": 6.42, "DD-r²SCAN": 7.61, "HISS": 7.03, "r²SCAN": 6.14}, "barrier_rests_on_an_extended_curve_in": "DD-r²SCAN", "barrier_on_the_curves_eV": {"HSE06": "not found, as the level stops moving", "DD-r²SCAN": "over 2.5", "HISS": "not found, as the level stops moving", "r²SCAN": "not found, as the level stops moving"}, "Marcus's_barrier_eV": {"HSE06": 1.8, "DD-r²SCAN": "over 2.5", "HISS": 2.08, "r²SCAN": 1.78}, "emitted_light_eV": {"HSE06": 3.61, "DD-r²SCAN": 4.67, "HISS": 4.04, "r²SCAN": 3.38}, "its_width_at_0_K_eV": {"HSE06": 0.52, "DD-r²SCAN": 0.52, "HISS": 0.53, "r²SCAN": 0.52}, "absorbed_light_that_frees_the_carrier_eV": {"DD-r²SCAN": 9.75}, "doubts_on_the_cross_section": "An attractive centre often captures much faster through its hydrogen-like states.", "direct_multiphonon_cross_section_at_300_K_cm²": {"DD-r²SCAN": "under 1e-24"}, "in_HSE06": {"coupling_eV_per_u½Å": 0.051, "coupling_taken_at": "C_O–P_Si(+2)", "Sommerfeld_factor_at_300_K": 76.0}}, "hole_capture": {"reaction": "C_O–P_Si(+2) + h⁺ → C_O–P_Si(+3)", "centre": "repulsive", "energy_released_eV": {"HSE06": 1.4, "DD-r²SCAN": 2.97, "HISS": 1.95, "r²SCAN": 0.47}, "barrier_on_the_curves_eV": {"HSE06": 0.06, "HISS": 0.0}, "Marcus's_barrier_eV": {"HSE06": 0.09, "DD-r²SCAN": 0.02, "HISS": 0.03, "r²SCAN": 0.34}, "emitted_light_eV": {"DD-r²SCAN": 0.83}, "its_width_at_0_K_eV": {"DD-r²SCAN": 0.56}, "absorbed_light_that_frees_the_carrier_eV": {"HSE06": 4.22, "DD-r²SCAN": 5.91, "HISS": 4.93, "r²SCAN": 3.23}, "no_cross_section": "No usable electron–phonon coupling was obtained."}, "agreement_between_methods": {"the_level_lies": {"in the gap's lower half": "HSE06, DD-r²SCAN, HISS and r²SCAN"}, "the_electron's_capture_is": {"inverted": "HSE06, DD-r²SCAN, HISS and r²SCAN"}, "the_hole's_capture_is": {"not inverted": "HSE06, HISS and r²SCAN", "inverted": "DD-r²SCAN"}, "range_of_λ_among_the_hybrids_as_percent_of_its_mean": 9}, "atoms_in_HSE06": {"orbital_that_takes_the_carrier": "By Löwdin's projections at x = 0.43 and one k-point, which can make like atoms differ, it has 52% on C1 (mostly p) and 31% on O1 (mostly p), and 0% on the half of the atoms that is furthest from the defect.", "bonds_and_near_distances_that_change_most_Å_from_+3_to_+2": ["Si2–O1 3.080 → 1.709", "O1–C1 1.208 → 1.350", "O7–Si1 1.779 → 1.867", "C1–P1 1.846 → 1.785", "O9–Si2 1.553 → 1.613", "O8–Si2 1.557 → 1.615"], "columns": "atom | place at x = 0, in Å from the defect's middle | move to x = 1, in Å | moments at x = 0 and 1, in μB | Bader charges likewise", "nearest_atoms": ["O1 | 0.27 -0.47 -0.63 | 0.07 -0.64 0.01 | 0.00 0.18 | -1.10 -1.37", "C1 | -0.14 0.54 -0.11 | 0.16 -0.42 -0.06 | 0.00 0.55 | -0.06 -0.68", "P1 | -1.18 1.56 -1.24 | 0.29 -0.27 0.08 | 0.00 0.09 | 3.60 3.69", "Si1 | 0.27 0.49 1.76 | -0.03 -0.18 -0.07 | 0.00 0.05 | 3.19 3.18", "O2 | -2.09 0.57 -1.94 | 0.17 -0.01 -0.08 | 0.00 0.01 | -1.61 -1.62", "O3 | -0.21 2.20 -2.22 | 0.23 -0.04 0.18 | 0.00 0.02 | -1.62 -1.63", "O4 | -2.03 2.56 -0.47 | 0.38 -0.37 0.29 | 0.00 0.01 | -1.62 -1.63", "O5 | 1.79 0.13 1.80 | -0.02 -0.09 0.09 | 0.00 0.01 | -1.66 -1.66", "O6 | -0.68 -0.70 2.23 | -0.05 -0.10 0.06 | 0.00 0.02 | -1.65 -1.66", "O7 | -0.19 1.84 2.82 | -0.05 -0.07 -0.09 | 0.00 0.00 | -1.70 -1.68", "Si2 | 1.75 -3.10 -1.28 | -0.46 0.62 0.23 | 0.00 0.02 | 3.29 3.35", "O8 | 2.30 -3.36 0.15 | -0.27 0.16 0.03 | 0.00 0.00 | -1.64 -1.66", "O9 | 0.64 -4.03 -1.84 | -0.23 0.42 0.04 | 0.00 0.00 | -1.65 -1.67"]}, "curves_in_HSE06": {"columns": "x | Q in u½Å | the cell's energy in eV above its own minimum, of C_O–P_Si(+3) | of C_O–P_Si(+2). Brackets mark a point that the curve leaves out, as one charge's electrons are changing their state there or before it, and a dash one that wasn't obtained.", "points": ["-0.79 | -7.18 | 2.612 | –", "-0.60 | -5.46 | 1.419 | –", "-0.41 | -3.77 | 0.627 | (3.711)", "-0.24 | -2.18 | 0.191 | 3.177", "0.00 | 0.00 | 0.000 | 2.480", "0.14 | 1.30 | 0.053 | 2.170", "0.29 | 2.60 | 0.188 | 1.879", "0.43 | 3.90 | 0.368 | 1.561", "0.57 | 5.19 | 0.564 | 1.177", "0.71 | 6.49 | 0.764 | 0.722", "0.86 | 7.79 | 1.014 | 0.256", "1.00 | 9.09 | 1.502 | 0.000", "1.12 | 10.15 | 2.440 | 0.347", "1.15 | 10.44 | 2.864 | 0.619", "1.21 | 10.98 | 3.956 | 1.451", "1.26 | 11.46 | 5.378 | 2.671"]}, "host_crystal": {"primitive_cell_Å": ["4.9192 0.0000 0.0000", "-2.4596 4.2602 0.0000", "0.0000 0.0000 5.4160"], "supercell_matrix": [[-2, 1, 0], [-2, -3, 0], [2, 1, 2]], "nearest_image_Å": 13, "means_over_directions_in_r²SCAN": {"optical_permittivity": 2.4, "static_permittivity": 4.5, "mean_longitudinal_optical_phonon_meV": 124}, "masses_of_one_band_and_valley_in_HSE06": {"electron": {"density_of_states": 0.49, "harmonic_mean": 0.49}, "hole": {"density_of_states": 4.2, "harmonic_mean": 3.0}}}, "notes_on_the_results": {"notes_with_values_in_HSE06_unless_they_name_another_method": ["C_O–P_Si(+2) is never the lowest charge (a negative U), by at least 0.42 eV: +3 and +1 are equal at 0.98 eV from the valence band's edge.", "In the search for starts this pair at +3 and +2 lay above its separated parts at every Fermi level, so there it isn't bound, and would last only while they can't move.", "In HSE06, DD-r²SCAN, HISS and r²SCAN the charge correction of C_O–P_Si(+3) is large or fits poorly, so the level is less sure.", "In HSE06, HISS and r²SCAN the level stops moving along the line before it reaches the conduction band. An excited state, which an extended curve may follow, or other motions could still take it there, so this doesn't show that electrons are captured slowly.", "In HSE06, DD-r²SCAN, HISS and r²SCAN an atom moves by over 0.6 Å, so one straight vibration describes the change only roughly.", "A level that involves a strongly relaxed state can depend on the cell. "]}, "run_times": ["HSE06 relaxation and search for lower electronic states in our DFT code, 3 runs (144 atoms): 21 to 28 s each on one H100.", "HSE06 in our DFT code: both charges' relaxations, the points of both curves, and the searches for lower electronic states (144 atoms): 142 s on one H100.", "HSE06 relaxation of the perfect supercell, and band edges in the primitive cell, in our DFT code (144 atoms): 15 s on one H200.", "HSE06 electron–phonon couplings with the band edges in our DFT code (144 atoms): 109 s on one H100.", "DD-r²SCAN in our DFT code: both charges' relaxations, the points of both curves, and the searches for lower electronic states (144 atoms): 208 s on one H100.", "DD-r²SCAN relaxation of the perfect supercell, and band edges in the primitive cell, in our DFT code (144 atoms): 14 s on one H200.", "HISS in our DFT code: both charges' relaxations, the points of both curves, and the searches for lower electronic states (144 atoms): 203 s on one H100.", "HISS relaxation of the perfect supercell, and band edges in the primitive cell, in our DFT code (144 atoms): 24 s on one H200.", "r²SCAN in our DFT code: both charges' relaxations, the points of both curves, and the searches for lower electronic states (144 atoms): 822 s on 32 vCPUs (AMD EPYC 9755).", "r²SCAN relaxation of the perfect supercell, and band edges in the primitive cell, in our DFT code (144 atoms): 10 s on 32 vCPUs (AMD EPYC)."]}